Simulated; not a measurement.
{"formula": "Ag10Si4O13", "space_group": "P-1", "property": "point defect", "of": {"defect": "Sm on Ag's site", "site": ["Ag", "2i", 0.2131, 0.1654, 0.5626]}, "method": {"name": "HSE06 supercell at one k-point, with the atoms held where r²SCAN left them after a search in PBEsol, and corrected for its size, with the 4f electrons of Sm held in the core, as many as Sm³⁺ has", "program": "VASP 6.6.1, with our DFT code for the band gap and the permittivities, and pydefect 0.10.1 for the correction", "known_error": "This sort of defect wasn't checked systematically, but donors' levels deeper than 0.1 eV were 0.3 eV from measured ones on average, and anion vacancies' 0.5 eV; any level at which the 4f shell of Sm gains or loses an electron is missing, and so is any charge that needs one."}, "notes": ["Only the nearest neighbours are listed, so longer bonds may be left out.", "A shallow level's depth isn't the hybrid's own, since the model takes its mass and permittivity from the study in r²SCAN.", "The remaining notes are on the crystal's structure and ground state.", "r²SCAN puts Cu's and Ag's filled d levels too high, so such a compound's gap is typically 0.8 to 1.5 eV too narrow, and can close."], "caution": "Some of these results are doubtful; see the notes after them.", "structure": {"cell": {"a": 7.996, "b": 9.211, "c": 11.367, "alpha": 112.49, "beta": 98.25, "gamma": 101.56}, "sites": [["Ag", "2i", 0.0114, 0.1968, 0.076], ["Ag", "2i", 0.1231, 0.5983, 0.1341], ["Ag", "2i", 0.1678, 0.7192, 0.4202], ["Ag", "2i", 0.1539, 0.4058, 0.4205], ["Ag", "2i", 0.2131, 0.1654, 0.5626], ["Ag", "2i", 0.3208, 0.3695, 0.9295], ["Ag", "2i", 0.3049, 0.0693, 0.0606], ["Ag", "2i", 0.3836, 0.7673, 0.0431], ["Ag", "2i", 0.4269, 0.8691, 0.3282], ["Ag", "2i", 0.4297, 0.267, 0.4076], ["Si", "2i", 0.0716, 0.966, 0.2499], ["Si", "2i", 0.2159, 0.577, 0.7451], ["Si", "2i", 0.2637, 0.9106, 0.7344], ["Si", "2i", 0.4464, 0.5118, 0.2511], ["O", "2i", 0.0158, 0.791, 0.1226], ["O", "2i", 0.1093, -0.005, 0.7082], ["O", "2i", 0.1154, 0.4093, 0.6166], ["O", "2i", 0.1572, 0.7287, 0.7216], ["O", "2i", 0.1691, 0.5797, 0.8793], ["O", "2i", 0.1768, 0.1185, 0.2231], ["O", "2i", 0.1893, 0.9588, 0.376], ["O", "2i", 0.2745, 0.4215, 0.1271], ["O", "2i", 0.3675, 0.8872, 0.6208], ["O", "2i", 0.3894, 0.5578, 0.3892], ["O", "2i", 0.3914, 0.0143, 0.8809], ["O", "2i", 0.4311, 0.6176, 0.7606], ["O", "2i", 0.4318, 0.3268, 0.7556]], "relaxed_in": "r²SCAN", "starting_structure": "a measured one from the Crystallography Open Database"}, "values": {"host_band_gap_eV": 1.63, "stable_charges": [2, 1, 0], "further_charges_may_be_stable": true, "transition_levels": [{"charges": "+2/+1", "above_valence_band_eV": 1.42, "below_conduction_band_eV": 0.21, "kind": "shallow donor"}, {"charges": "+1/0", "above_valence_band_eV": 1.58, "below_conduction_band_eV": 0.05, "kind": "shallow donor"}]}, "ground_state": {"method": "r²SCAN", "program": "our DFT code", "energy_above_hull_meV_per_atom": 23, "magnetic_order": "none"}, "notes_on_the_results": {"notes": ["Charges from +2 to 0 were calculated, in a supercell of 108 atoms whose images lie 10.9 Å apart. There, at one mean-value k-point, away from Γ, VASP relaxed twelve defect structures with PBEsol, and then, with r²SCAN, the best at each charge that the defect held. A relaxation stops, often at its first step in the second functional, once it is predicted to gain under 4 meV more in the first or 8 meV in the second, and that gain is counted. One that runs out of steps may have up to 50 meV left. The size correction (after Kumagai and Oba) uses a static permittivity of 9.8 to 15.2 by axis. Of three sites it is on the one that is lowest at a charge of +2, by 0.49 and 0.49 eV in PBEsol. Its other charges were started only there, and on another site its levels may differ. Of the ten sites that Ag has, only three were calculated.", "VASP then ran HSE06 on two of the defect's structures and on the perfect cell, with the atoms held. Those are the states that were stable in r²SCAN or might become so, and the hybrid hasn't tested any other charge. The valence-band top is the perfect cell's highest level, moved by r²SCAN's step from its k-point to the true top, and the gap of 1.6 eV is HSE06's by our DFT code.", "As the Fermi level rises through the gap, the defect's charge goes from +2 to +1, then 0. (+2/+1) is shallow: no deeper state of its electron was found, and a hydrogen-like model with a calculated band mass of 0.52 free-electron masses binds it by roughly 0.21 eV. (+1/0) is shallow: no deeper state of its electron was found, and a hydrogen-like model with a calculated band mass of 0.52 free-electron masses binds it by roughly 0.052 eV. No negative state was found to be stable in the gap.", "Counting from the valence-band top, the study from r²SCAN's energies, in the same gap, has (+2/+1) shallow, about 0.21 eV from the conduction-band bottom by a hydrogen-like model; (+1/0) shallow, about 0.052 eV from the conduction-band bottom by a hydrogen-like model.", "At a charge of +2, it has 6 O at 2.28 to 2.52 Å, where Ag had 3 O at 2.19 to 2.41 Å, and lies 0.6 Å off the site.", "In HSE06 some of the charge is in a band at a charge of +1, so that state is left out.", "The 4f electrons of Sm are held in the core, so any band edge, level or trapping that they would bring is left out. No run was made at a negative charge, since the search stops where PBEsol shows no level of the defect's own for more electrons, so such a state isn't ruled out.", "These further numbers aren't settled. A state at a charge of +1 isn't counted, since some of the charge is in a band. If it is counted, then by HSE06's own states, at +2 and +1, (+2/+1) lies 1.61 eV inside the conduction band. The energy of so spread an electron depends on the cell. At its one k-point, the perfect crystal's lowest empty level lies 0.50 eV above the conduction-band bottom, and the electron gains up to 0.09 eV by exchange with itself.", "The remaining notes are on the crystal's structure and ground state.", "The crystal's relaxation moved far from the starting structure."]}, "run_times": {"this_property": ["Our DFT code, r²SCAN single point (54 atoms, 18 k-points): 15 s on 16 vCPUs (AMD EPYC).", "Our DFT code, HSE06 single point with band energies (54 atoms, 12 k-points, bands at 1 k-point): 7.5 min on 32 vCPUs (AMD EPYC).", "Our DFT code, r²SCAN single point with band energies (54 atoms, 36 k-points, bands at 4 k-points): 28 s on 16 vCPUs (AMD EPYC).", "Our DFT code, r²SCAN DFPT Γ-point phonons, permittivity and Born charges with their ground state (54 atoms, 60 k-points, further k-points of its own for the field's response): 61 min on 16 vCPUs (AMD EPYC).", "pydefect, finite-size charge corrections, 10 runs: 2 to 4 s each on 4 vCPUs (Intel Xeon), summing to 24 s.", "Its runs, timed or not, include those on the perfect crystal, and the semilocal search for the defect's structures."]}}